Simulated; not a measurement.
{"formula": "SnSbTe4", "space_group": "C2/m", "property": "electric field gradients and quadrupole couplings", "method": {"name": "r²SCAN+rVV10", "program": "dft", "known_error": "In our tests on 74 crystals, 83 quadrupole couplings of various elements lay typically 10% from the measured ones, and within 25% four times in five, though small ones can be far off."}, "notes": ["The gradients are for atoms at rest. Vzz is the tensor's principal value of largest size. A coupling is the size of eQVzz/h, for the isotope's tabulated quadrupole moment Q (Stone, IAEA, INDC(NDS)-0833, 2021). A site's number counts its element's sites in the structure's order.", "Spin–orbit coupling is left out, which can move the gradients at and beside Sn, Sb and Te. In our tests it moved some heavy elements' by next to nothing, and Bi's in Bi₂Se₃ by over half."], "caution": "Some of these results are doubtful; see the notes after them.", "structure": {"cell": {"a": 13.318, "b": 4.318, "c": 7.209, "beta": 115.37}, "sites": [["Sn", "2a", 0, 0, 0], ["Sb", "2d", 0, 0.5, 0.5], ["Te", "4i", 0.1518, 0, 0.4685], ["Te", "4i", 0.3539, 0, 0.038]], "relaxed_in": "r²SCAN+rVV10", "starting_structure": "a calculated one from the Alexandria database"}, "values": {"sites": {"Sn": {"Vzz_1e21_V_per_m2": 6.22, "asymmetry": 0.12}, "Sb": {"Vzz_1e21_V_per_m2": 8.04, "asymmetry": 0.13, "Vzz_axis": "at 76° to its shortest bond (to Te)", "isotope": "121Sb", "quadrupole_coupling_size_MHz": 106, "highest_NQR_line_MHz": 31.6}, "Te1": {"Vzz_1e21_V_per_m2": -31.2, "asymmetry": 0.1}, "Te2": {"Vzz_1e21_V_per_m2": -18.5, "asymmetry": 0.03}}}, "ground_state": {"method": "r²SCAN+rVV10", "program": "dft", "energy_above_hull_meV_per_atom": 59, "magnetic_order": "none"}, "notes_on_the_results": {"notes": ["By Löwdin's projections, Sb's p orbital along the axis of Vzz holds 0.92 electrons, and the two across it 0.98 each on average. These counts move charge from anions to cations, so they compare only between sites with like neighbours, and to about 0.03 electron. In our tests an imbalance of under 0.2 electron followed the gradient poorly.", "At Sn, Te1 and Te2, a coarser mesh of k-points may change the gradient by up to a quarter, or by 0.04 × 10²¹ V/m² where it is small."]}, "run_times": {"this_property": ["r²SCAN+rVV10 single point with electric field gradients, 2 runs (6 atoms): 16 s (1,125 k-points) and 31 s (2,400 k-points) on 16 vCPUs (AMD EPYC).", "r²SCAN+rVV10 single point (6 atoms, 480 k-points): 15 s on 16 vCPUs (AMD EPYC).", "Together these used 17 vCPU-minutes."]}}